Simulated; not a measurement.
{"formula": "RbAlAs2O7", "space_group": "P-1", "property": "electric field gradients and quadrupole couplings", "method": {"name": "r²SCAN", "program": "dft", "known_error": "In our tests on 74 crystals, 83 quadrupole couplings of various elements lay typically 10% from the measured ones, and within 25% four times in five, though small ones can be far off."}, "notes": ["The gradients are for atoms at rest. Vzz is the tensor's principal value of largest size. A coupling is the size of eQVzz/h, for the isotope's tabulated quadrupole moment Q (Stone, IAEA, INDC(NDS)-0833, 2021). A site's number counts its element's sites in the structure's order.", "The remaining notes are on the crystal's structure and ground state.", "The gap in r²SCAN is typically 20 to 30% too narrow, by our tests."], "caution": "Some of these results are doubtful; see the notes after them.", "structure": {"cell": {"a": 6.264, "b": 6.351, "c": 8.261, "alpha": 96.6, "beta": 103.98, "gamma": 102.7}, "sites": [["Rb", "1a", 0, 0, 0], ["Rb", "1b", 0, 0, 0.5], ["Al", "2i", 0.3762, 0.6859, 0.2288], ["As", "2i", 0.1766, 0.472, 0.8139], ["As", "2i", 0.4919, 0.2427, 0.3364], ["O", "2i", 0.0909, 0.677, 0.2712], ["O", "2i", 0.2258, 0.6457, 0.9922], ["O", "2i", 0.2238, 0.6381, 0.66], ["O", "2i", 0.3272, 0.3791, 0.2231], ["O", "2i", 0.3356, 0.2925, 0.8141], ["O", "2i", 0.4221, 0.9896, 0.2283], ["O", "2i", 0.4705, 0.2538, 0.5333]], "relaxed_in": "r²SCAN", "starting_structure": "a measured one from the Crystallography Open Database"}, "values": {"sites": {"Rb1": {"Vzz_1e21_V_per_m2": 8.94, "asymmetry": 0.54, "isotope": "87Rb", "quadrupole_coupling_size_MHz": 28.9, "highest_NQR_line_MHz": 15.1}, "Rb2": {"Vzz_1e21_V_per_m2": 7.1, "asymmetry": 0.56, "isotope": "87Rb", "quadrupole_coupling_size_MHz": 22.9, "highest_NQR_line_MHz": 12.1}, "Al": {"Vzz_1e21_V_per_m2": 0.71, "asymmetry": 0.28, "isotope": "27Al", "quadrupole_coupling_size_MHz": 2.5, "highest_NQR_line_MHz": 0.739}, "As1": {"Vzz_1e21_V_per_m2": 12.5, "asymmetry": 0.14, "Vzz_axis": "towards a neighbouring O", "isotope": "75As", "quadrupole_coupling_size_MHz": 94.1, "highest_NQR_line_MHz": 47.2}, "As2": {"Vzz_1e21_V_per_m2": 10.8, "asymmetry": 0.11, "Vzz_axis": "towards a neighbouring O", "isotope": "75As", "quadrupole_coupling_size_MHz": 81.5, "highest_NQR_line_MHz": 40.8}, "O1": {"Vzz_1e21_V_per_m2": 14.2, "asymmetry": 0.11, "isotope": "17O", "quadrupole_coupling_size_MHz": 8.8, "highest_NQR_line_MHz": 2.63}, "O2": {"Vzz_1e21_V_per_m2": 14.6, "asymmetry": 0.19, "isotope": "17O", "quadrupole_coupling_size_MHz": 9.01, "highest_NQR_line_MHz": 2.68}, "O3": {"Vzz_1e21_V_per_m2": 13.4, "asymmetry": 0.86, "isotope": "17O", "quadrupole_coupling_size_MHz": 8.27, "highest_NQR_line_MHz": 2.24}, "O4": {"Vzz_1e21_V_per_m2": 13.7, "asymmetry": 0.26, "isotope": "17O", "quadrupole_coupling_size_MHz": 8.49, "highest_NQR_line_MHz": 2.51}, "O5": {"Vzz_1e21_V_per_m2": 13.9, "asymmetry": 0.26, "isotope": "17O", "quadrupole_coupling_size_MHz": 8.6, "highest_NQR_line_MHz": 2.55}, "O6": {"Vzz_1e21_V_per_m2": 14.4, "asymmetry": 0.03, "isotope": "17O", "quadrupole_coupling_size_MHz": 8.92, "highest_NQR_line_MHz": 2.68}, "O7": {"Vzz_1e21_V_per_m2": 14.5, "asymmetry": 0.23, "isotope": "17O", "quadrupole_coupling_size_MHz": 8.97, "highest_NQR_line_MHz": 2.66}}}, "ground_state": {"method": "r²SCAN", "program": "dft", "energy_above_hull_meV_per_atom": 0, "magnetic_order": "none"}, "notes_on_the_results": {"notes": ["By Löwdin's projections, As1's p orbital along the axis of Vzz holds 0.67 electrons, and the two across it 0.66 each on average; As2's p orbital along the axis of Vzz holds 0.67 electrons, and the two across it 0.66 each on average. These counts move charge from anions to cations, so they compare only between sites with like neighbours, and to about 0.03 electron. In our tests an imbalance of under 0.2 electron followed the gradient poorly.", "Where the asymmetry is near 1, Vzz's sign and axis say little."]}, "run_times": {"this_property": ["r²SCAN single point with electric field gradients (22 atoms, 120 k-points): 12 s on 16 vCPUs (AMD EPYC).", "r²SCAN single point (22 atoms, 120 k-points): 18 s on 16 vCPUs (AMD EPYC).", "Together these used 8.0 vCPU-minutes."]}}